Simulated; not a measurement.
{"formula": "Y4Ta2Al3C3", "space_group": "C2/c", "property": "Bader charges", "method": {"name": "r²SCAN, with Bader's analysis of the density", "program": "our DFT code", "known_error": "In our tests on over 100 crystals, our DFT code's and VASP's mean charges of an element differed by 0.01 e in the median, and by about 0.3 e at most, in perchlorates, where our DFT code's match a calculation with all the electrons."}, "notes": ["A Bader charge is not an oxidation state: in a salt it's usually smaller, and in an alloy it also counts how the atoms share the space.", "Our own script averages the atoms' charges, and gives any maximum of the density on a bond between two like atoms of a non-metal or metalloid to those atoms.", "Electrons between the atoms, as in an electride, count as an atom's unless the density has a maximum there.", "The values leave out spin–orbit coupling."], "structure": {"cell": {"a": 10.349, "b": 6.007, "c": 14.76, "beta": 104.24}, "sites": [["Y", "8f", 0.1181, 0.0734, 0.1009], ["Y", "8f", 0.2096, 0.0901, 0.3992], ["Ta", "8f", 0.064, 0.4108, 0.9269], ["Al", "4e", 0, 0.8346, 0.25], ["Al", "8f", 0.1254, 0.4589, 0.2478], ["C", "4c", 0.25, 0.25, 0], ["C", "8f", 0.0731, 0.2805, 0.4999]], "relaxed_in": "r²SCAN", "starting_structure": "a calculated one from the Open Quantum Materials Database"}, "values": {"mean_charges_e": {"Y": 1.64, "Ta": 1.25, "Al": -0.95, "C": -2.07}, "mean_basin_volumes_Å3": {"Y": 15.5, "Ta": 16.4, "Al": 26.6, "C": 15.9}}, "ground_state": {"method": "r²SCAN", "program": "our DFT code", "energy_above_hull_meV_per_atom": 70, "magnetic_order": "none"}, "run_times": {"this_property": ["Our DFT code, r²SCAN single point with Bader charges (24 atoms, 243 k-points): 34 s on 16 vCPUs (Intel Xeon)."]}}